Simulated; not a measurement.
{"fragment": "SiI3N(CH3)2", "formula": "SiC2H6NI3", "face": "Mo₅Si₃(110)", "about": "Part of a network of reactions for the thermal atomic layer deposition of Mo5Si3 on itself. The slab was cut from the crystal at rev-vdW-DF2's lattice (a = 9.661, c = 4.905 Å), and is 6.8 Å thick, with its lowest 39% of atoms held and Si outermost. In rev-vdW-DF2 it had the lowest surface energy of 18 endings of 3 low-index faces that aren't polar, each in its smallest cell, at chemical potentials midway between those of the film's equilibria with its two neighbouring solids. In rev-vdW-DF2's tests of this slab with Cl, CO and an adatom, a finer k-mesh than the energies' moved an energy of adsorption by up to 0.01 eV (0.7%), a wider cell (where the site was the same) by 0.010 eV (0.5%), and more held layers by 0.11 eV (5.8%), where the percentages are of those energies' mean size.", "method": "Plane-wave PAW DFT. rev-vdW-DF2 made the structures and vibrations, from starts that learned potentials proposed, and r²SCAN+rVV10, optB88-vdW and RPBE are single points on those structures. optB88-vdW is close kin to rev-vdW-DF2, so their agreement shows little, and RPBE has no dispersion, so it binds large fragments too weakly. A star marks what is adsorbed. Each fragment is alone in its cell on a clean face, where a film that grows is crowded and rough. Energies are electronic, with no zero-point energy unless they say so. The slab is Mo30Si24, with its lowest 21 atoms held, in a cell of 1.01 nm² by 27.5 Å, with a dipole correction. Its k-mesh is 2×2 shifted for structures and 3×3 for energies, which are extrapolated from a Gaussian smearing of 0.2 eV. Each energy had a search for lower electronic states. rev-vdW-DF2's also tested for a magnet, and the other methods have spin only where it found one. Free molecules and solids were relaxed in rev-vdW-DF2 too, in cells and meshes of their own, and each method has one cutoff for them and the slab. Atoms count as bonded within 1.22 times the sum of their covalent radii plus 0.1 Å, and hollows of different stacking aren't told apart. Wavenumbers are with the slab held still, so by the reduced mass the stretch of a bond to one of its atoms is too low, by up to about half where that atom is much the lighter.", "search": "The learned potential PET-MAD relaxed 112 starts, which were made by bringing the free molecule down onto the face, so a form that lies behind a barrier isn't among them. It then tried 96 changes to the lowest. Another learned potential relaxed 144 more starts. DFT relaxed 5 of the proposed structures.", "known_errors": ["Against 9 binding energies of H, O and small molecules on Ru, Rh and Ir, derived from measurements, the mean absolute error was 0.33 eV (29% of the mean size) in rev-vdW-DF2, 0.49 (43%) in r²SCAN+rVV10, 0.33 (29%) in optB88-vdW and 0.29 (25%) in RPBE. In rev-vdW-DF2, all of them were too strong. RPBE's error is mostly that of NH₃ and two alkanes, which it binds too weakly or not at all. In rev-vdW-DF2, 7 differences between them of over 0.2 eV (0.61 on average) were 25% off, and 100% had the right sign. So rev-vdW-DF2 missed our pass mark (0.2 eV and 25%, with differences under 50% off and 85% right in sign). Trends between faces are barely tested. No measured case had a halogen, a precursor or a large ligand, or was on Mo or a compound.", "A random 75 early fragments were searched again, about three times as hard and from another seed. In rev-vdW-DF2 that found a state over 0.1 eV lower (3% of a mean formation energy) in 6 of them, by at most 0.8 eV. The larger ones among them had had about 50 to 65 starts on PET-MAD, where later ones have 112."], "adsorption_energy_eV": {"reaction": "SiI3N(CH3)2(g) → SiI3N(CH3)2*", "rev-vdW-DF2": -1.03, "r²SCAN+rVV10": -1.04, "optB88-vdW": -1.12, "RPBE": 0.28, "range": "1.40 eV, 161% of their mean size (0.09 eV without RPBE)", "signs": "differ, but only by RPBE's"}, "formation_energy_eV": {"reaction": "2 CH4(g) + NH3(g) + SiH4(g) + 3 HI(g) → SiI3N(CH3)2* + 6 H2(g)", "rev-vdW-DF2": -1.69, "r²SCAN+rVV10": -1.57, "optB88-vdW": -1.89, "RPBE": 0.5, "range": "2.39 eV, 169% of their mean size (0.32 eV without RPBE)", "signs": "differ, but only by RPBE's"}, "desorption": {"about": "Whole, by detailed balance with an ideal gas, assuming that every collision sticks with no barrier, on 15 sites a nm². It may react sooner. The adsorbate's atoms vibrate harmonically on a rigid slab, with imaginary modes and those under 50 cm⁻¹ raised to that, which understates the entropy of what is loosely bound.", "°C": [200, 300, 400], "rev-vdW-DF2_zero_point_change_on_adsorbing_eV": 0.0, "free_energy_of_adsorption_at_10_Pa_eV": {"rev-vdW-DF2": [0.41, 0.7, 0.98], "r²SCAN+rVV10": [0.39, 0.68, 0.96], "optB88-vdW": [0.31, 0.6, 0.89]}, "log10_rate_constant_per_s": {"rev-vdW-DF2": [8.0, 9.7, 10.9], "r²SCAN+rVV10": [7.8, 9.5, 10.7], "optB88-vdW": [6.9, 8.8, 10.1], "range": [1.1, 0.9, 0.8]}, "unbound_at_this_structure_or_too_weakly_bound_for_a_rate_in": ["RPBE"]}, "in_rev-vdW-DF2": {"bonded": "I to 2 Mo", "bonds_to_the_slab_Å": {"I12–Mo(s)": [2.81, 2.86]}, "own_bonds_Å": {"C1–N5": 1.46, "N5–C6": 1.46, "N5–Si10": 1.7, "Si10–I11": 2.46, "Si10–I12": 2.72, "Si10–I13": 2.48}, "bader_charge_e": -0.02, "bader_charges_e": {"C1": 0.33, "N5": -1.48, "C6": 0.32, "Si10": 1.82, "I11": -0.43, "I12": -0.26, "I13": -0.43}, "work_function_eV": {"clean": 4.92, "with_it": 4.16}, "d_band_centre_of_the_bonded_atoms_when_clean_eV": -0.32, "largest_move_of_a_slab_atom_Å": 0.13, "wavenumbers_cm-1": "7 14 19 34 39 55 76 79 90 97 114 117 134 181 189 252 260 323 381 430 676 972 1047 1070 1116 1137 1269 1392 1412 1418 1425 1435 1457 2870 2891 2937 2947 3022 3034", "structure_Å": "C1 0.00 0.00 2.91; H2 0.48 -0.68 3.63; H3 0.56 0.94 2.88; H4 0.06 -0.46 1.90; N5 -1.39 0.21 3.29; C6 -2.17 -1.03 3.31; H7 -1.76 -1.71 4.07; H8 -2.12 -1.53 2.33; H9 -3.22 -0.83 3.55; Si10 -2.16 1.72 3.49; I11 -0.53 3.53 3.83; I12 -3.79 2.69 1.55; I13 -3.82 1.62 5.33; Mo(s) -2.56 3.38 -0.89; Mo(s) -4.43 1.37 -0.90"}, "run_times": ["a search for a fragment's poses with the learned potential PET-MAD (67 atoms): 645 s on 16 vCPUs (Intel Xeon).", "relaxations with a learned potential, and not DFT (67 atoms): 41 s on one shared H100.", "rev-vdW-DF2 relaxation of a slab, 6 runs (54 to 67 atoms): 20 to 1,021 s each on 16 vCPUs (AMD EPYC, Intel Xeon).", "rev-vdW-DF2 single point on a slab, with a search for lower electronic states, 3 runs (54 to 67 atoms): 19 to 739 s each on 16 vCPUs (Intel Xeon).", "r²SCAN+rVV10 single point on a slab, with a search for lower electronic states, 2 runs (54 to 67 atoms): 106 to 146 s each on 16 vCPUs (AMD EPYC, Intel Xeon).", "optB88-vdW single point on a slab, with a search for lower electronic states, 2 runs (54 to 67 atoms): 41 to 57 s each on 16 vCPUs (AMD EPYC, Intel Xeon).", "RPBE single point on a slab, with a search for lower electronic states, 2 runs (54 to 67 atoms): 41 to 48 s each on 16 vCPUs (Intel Xeon).", "rev-vdW-DF2 force constants of an adsorbate by finite differences in the DFT code, 3 runs (67 atoms): 293 to 451 s each on 16 vCPUs (AMD EPYC, Intel Xeon)."]}